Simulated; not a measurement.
{"formula": "Zr4CoCu", "space_group": "P4/mmm", "property": "magnetocrystalline anisotropy and orbital moments", "method": {"name": "r²SCAN with spin–orbit coupling, in the projected form, by second variation, summed by tetrahedra", "program": "dft", "known_error": "On 20 ferromagnetic metals in our tests, given their measured structures and orders, it had the measured easy direction for 16 and the anisotropy constant within a factor of two for 10, but another order can reverse its sign. r²SCAN has no unique form for spins that can tilt. On 60 random magnets with small cells, in the DFT code but with smearing, older PAW data and coarser k-meshes, the spin–orbit part in its multicollinear form, which we trust less, differed from the projected form's by a median of 21%, and had the other sign for 6. In the projected form, second variation came within 10% of self-consistent runs for 56 of the 58 of those that had both."}, "notes": ["The anisotropy is for 0 K, and includes the dipolar energy. We haven't tested the orbital moments against measurements.", "An element's sites are numbered as they come in the structure.", "The remaining notes are on the crystal's structure and ground state.", "r²SCAN puts the magnetic metals Cr, Fe and Co too low in energy beside many of their compounds, so one that has been made can seem unstable, most of all where that element is among its competing phases.", "r²SCAN can give a metal moments that are too large, or that the real one lacks, and can choose the wrong order."], "caution": "The crystal's structure or ground state is in some doubt; see the notes after the results.", "values": {"anisotropy_constant_MJ_per_m3": -0.22, "anisotropy_energy_meV_per_magnetic_atom": -0.16, "easy_plane_at_right_angles_to": "c", "direction_is_clear_of_the_k_point_error": true, "orbital_moments_μB": {"spins along c": {"Zr2": -0.006, "Co": 0.052}, "spins along a": {"Zr2": -0.006, "Co": 0.06}}}, "structure": {"cell": {"a": 3.216, "c": 11.034}, "sites": [["Zr", "2g", 0, 0, 0.3429], ["Zr", "2h", 0.5, 0.5, 0.1474], ["Co", "1a", 0, 0, 0], ["Cu", "1d", 0.5, 0.5, 0.5]], "relaxed_in": "r²SCAN", "starting_structure": "a guess, made by putting other elements into a structure that a learned potential had relaxed, and scaling its cell"}, "ground_state": {"method": "r²SCAN", "program": "dft", "energy_above_hull_meV_per_atom": 13, "magnetic_order": "antiferromagnetic", "kind_of_order_is_decided_in_this_method": false}, "notes_on_the_results": {"notes": ["In the calculated order, spins are parallel out to 10.17 Å, and opposed in all of the Co–Co pairs at 11.03 Å and in all at 11.49 Å. The real crystal's pattern can be another.", "Spin–orbit coupling is added to the collinear state by second variation. In r²SCAN the spin moments within atomic spheres are Zr2 ±0.05, Co ±1.56 μB.", "The spins lie in the plane at right angles to c. Along c they cost 0.155 meV per magnetic atom more, so K = −0.218 MJ/m³, to within about 0.006 from the k-points and how they are summed.", "In meV per magnetic atom, the energy along a less that along c is made of −0.130 from spin–orbit coupling in second variation with smearing, −0.008 from removing the smearing and −0.016 from the dipolar fields between the atoms (without a sample's shape). Half the change in each element's spin–orbit energy is Zr −0.080, Co −0.046, Cu −0.004. That splits what two elements cause together equally between them, and would add up to the first part if second order were exact.", "Orbital moments are means over a site's atoms, projected on orthogonalised (Löwdin) atomic orbitals, in second variation, and positive where parallel to the atom's spin.", "The dipolar part is summed over the spin density of the run without spin–orbit coupling. It leaves out each atom's field on itself, taking an atom to be all the points that lie nearest to it.", "In its projected form, r²SCAN sees the spin density only along the direction that is being tested, so a tilt of the spins away from that direction has no exchange field.", "The finest k-mesh has 1,296 points. The directions' energies are summed on it by tetrahedra, which have no smearing but converge more slowly with the k-mesh. The density, the spin and orbital moments and the elements' shares have a Gaussian smearing of 0.1 eV. The PAW data and the cutoff, of 561 eV, are the defaults of the DFT code.", "The remaining notes are on the crystal's structure and ground state.", "The magnetic order is undecided, since the lowest states are too close to rank with confidence."]}, "run_times": {"this_property": ["r²SCAN single point (12 atoms, 162 k-points, spin-polarised): 79 s on 4 vCPUs (Intel Xeon).", "NumPy and SciPy, dipolar sum over the spin density: 20 s on 4 vCPUs (Intel Xeon).", "r²SCAN single point with force-theorem magnetic anisotropy, continued from the converged state, 2 runs (12 atoms, 162 k-points, spin-polarised): 4.6 min and 15 min (1,296-point k-mesh for the non-self-consistent bands) on 4 vCPUs (Intel Xeon).", "Together these used 84 vCPU-minutes."]}}